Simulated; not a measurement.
{"formula": "CaLaPdGe2", "space_group": "C2/m", "property": "plasma frequency and Fermi velocity", "method": {"name": "r²SCAN", "program": "The DFT code and BoltzTraP2 26.3.1", "known_error": "In our tests on 28 metals, its plasma frequencies missed the measured ones by 13% in the median and were mostly too high, most of all in the magnets Fe and FeSn, at 1.7 and 2.6 times the measured."}, "notes": ["BoltzTraP2 interpolated the bands from 707 irreducible k-points. The sums over the Fermi surface are at 300 K, without spin–orbit coupling. The plasma frequency is Drude's, unscreened. All electrons are taken to have one mean free path λ, which isn't calculated. Correlations that make electrons heavier are left out."], "caution": "The crystal's structure or ground state is in some doubt; see the notes after the results.", "values": {"plasma_frequency_eV": 2.61, "rms_fermi_velocity_1e5_m_per_s": 3.64, "resistivity_times_mean_free_path_1e-16_ohm_m2": 28.3, "lowest_plasma_frequency_eV": 1.82, "highest_plasma_frequency_eV": 3.32, "resistivity_times_mean_free_path_along_best_axis_1e-16_ohm_m2": 18.5, "resistivity_times_mean_free_path_along_worst_axis_1e-16_ohm_m2": 53.6}, "structure": {"cell": {"a": 10.985, "b": 4.395, "c": 11.415, "beta": 120.71}, "sites": [["Ca", "4i", 0.1942, 0, 0.1018], ["La", "4i", 0.0515, 0, 0.345], ["Pd", "4i", 0.2519, 0, 0.6845], ["Ge", "4i", 0.371, 0, 0.4204], ["Ge", "4i", 0.4941, 0, 0.1098]], "relaxed_in": "r²SCAN", "starting_structure": "a calculated one from the Open Quantum Materials Database"}, "ground_state": {"method": "r²SCAN", "program": "dft", "energy_above_hull_meV_per_atom": 0, "magnetic_order": "none"}, "notes_on_the_results": {"notes": ["The plasma frequency is 3.32 eV along b, 2.47 at 13° from the normal to the bc plane and 1.82 at 13° from c, with a root mean square of 2.61. On their own k-mesh, these sums have 0.47 states per eV and atom at the Fermi level.", "The resistivity times λ is 18.5 × 10⁻¹⁶ Ω m² along b, 29.8 at 14° from the normal to the bc plane and 53.6 at 14° from c, with a harmonic mean of 28.3.", "The remaining notes are on the crystal's structure and ground state.", "The crystal's relaxation moved far from the starting structure."]}, "run_times": {"this_property": ["r²SCAN single point with band energies, 5 runs (10 atoms, 240 k-points): from 19 s (bands at 112 k-points) to 48 s (bands at 707 k-points) on 16 vCPUs (AMD EPYC), summing to 2.5 min.", "BoltzTraP2, band interpolation and Boltzmann transport, 3 runs (10 atoms, 5 bands): from 3 s (112 irreducible k-points) to 6 s (707 irreducible k-points) on 4 vCPUs (AMD EPYC), summing to 12 s.", "Together these used 40 vCPU-minutes."]}}